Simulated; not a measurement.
{"reaction": "GaH2(CF3) → GaH(CF3) + H", "what": "Loss of H from dihydrido(trifluoromethyl)gallium as a radical, in the gas", "ligands": {"CF3": "trifluoromethyl"}, "about": "Each species is calculated as one uncharged molecule in vacuum, in its lowest form found, whatever its form in a real solid, liquid or vapour. Molecules are chosen to fill series, and some have never been made.", "series": ["Loss of H from MH2(CF3) as a radical, in the gas", "Loss of X from Ga(CF3)X2 as a radical, in the gas", "Loss of H from GaH2Z as a radical, in the gas"], "method": {"program": "The DFT code, in Gaussian basis sets, with all electrons and scalar relativity (X2C).", "structures": "Shapes, conformers and spins were searched with the learned potential OrbMol-v2. The lowest few of each spin were then relaxed in PBE0-D3(BJ), which also gave the harmonic vibrations. That used x2c-TZVPPall on C and H, and the energies' basis on other atoms.", "energies": "Single points on those structures, each with a search for lower electronic states, in x2c-TZVPPall (quadruple zeta from K on) with added diffuse functions, and with no counterpoise correction. Open shells are unrestricted, and so is a singlet where that lowers it. Each species has the spin that is lowest in ωB97M-V, which is the main method. ωB97M(2) is a double hybrid.", "CCSD(T)": "On restricted Hartree–Fock orbitals, in x2c-TZVPPall, plus MP2's change on going to x2c-QZVPPall with added diffuse functions. Hf to Hg instead have cc-pwCVTZ-PP and cc-pwCVQZ-PP, with core potentials. The valence is correlated, with any shells just under it, and the rest is frozen. It isn't extrapolated to a complete basis.", "thermal_terms": "An ideal gas at 1 bar, of rigid rotors with PBE0-D3(BJ)'s unscaled harmonic vibrations. The entropy of modes under about 100 cm⁻¹ is damped by Grimme's formula. Only one conformer counts, so entropies and free energies of floppy molecules are rough. All the methods share these terms, and the spin–orbit shift.", "charges_and_bond_orders": "Intrinsic charges and spin populations come from the DFT code's own form of intrinsic atomic orbitals, and bond orders are Wiberg–Mayer indices in similar orbitals.", "spin_orbit_coupling": "Only degenerate radicals' first-order lowering is counted, from their PBE0 orbitals, or for a free atom from the DFT code's built-in PBE atom."}, "check_against_measurements": "This reaction counts as unchecked, as the check had too few cases like it. On 36 measured main-group bond enthalpies (nearly all to H, halogens or alkyls, and none of them to Ga or In), ωB97M-V is off by a mean of 10 kJ/mol (3.1%), and passes the marks that were set beforehand.", "check_of_the_search": "Of 139 random reactions that were searched again, with 2.5 times the effort and other random starts, 0 of 263 species and 2 of 32 saddles came out over 4 kJ/mol lower. The largest fall in a barrier was 41 kJ/mol (13%). The reaction enthalpies moved by a mean of 0.1 kJ/mol (0.04%). That leaves out 1 whose repeat hadn't ended.", "products_less_reactants": {"enthalpy_at_298_K_kJ_per_mol": {"ωB97M-V": 336.8, "PBE0-D3(BJ)": 323.1, "r²SCAN-D4": 326.2, "ωB97M(2)": 339.5, "CCSD(T)": 342.2}, "agreement": "The 5 values agree on its sign. They span 19 kJ/mol, or 6% of ωB97M-V's.", "its_parts_kJ_per_mol": {"ωB97M-V electronic energy": 352.6, "spin–orbit shift": 0.0, "PBE0-D3(BJ) zero-point energy": -21.2, "heating to 298 K": 5.3}, "PBE0-D3(BJ)_entropy_at_298_K_J_per_mol_K": 121, "ωB97M-V_Gibbs_energy_at_1_bar_kJ_per_mol": {"298 K": 301, "500 K": 275, "700 K": 249}, "D3(BJ)_dispersion's_part_of_PBE0's_value_kJ_per_mol": 0.7}, "the_broken_bond_in_PBE0-D3(BJ)": {"ligand": "H", "distances_Å": {"Ga–H": 1.544}, "bond_order": 0.94, "relaxed_force_constant_N_per_m": 238, "ligand's_intrinsic_charge_e": -0.14, "ligand's_Bader_charge_e": -0.36, "electronic_energy_to_part_the_unrelaxed_fragments_kJ_per_mol": 340, "their_relaxation_afterwards_kJ_per_mol": {"the rest": -2, "the ligand": 0}}, "ceilings_on_the_rate": {"method": "A rough ceiling, as no path was searched: the equilibrium constant, times the rate at which the two products would rejoin if every collision of hard spheres 5 Å across did so, and at most kT/h. A barrier to rejoining, a change of spin or the need to line up makes the real rate lower, perhaps by powers of ten. It's the forward rate alone, in the high-pressure limit, so a small molecule at a reactor's pressure can be far slower, and a surface far faster. The rates aren't checked against measurements, and an error of 10 kJ/mol changes one 8-fold at 300 °C. The methods share their entropies, whose error can be tenfold too, and isn't in the spread.", "200 °C": {"log10_of_the_rate_per_s": {"ωB97M-V": -20.2, "PBE0-D3(BJ)": -18.7, "r²SCAN-D4": -19.0, "ωB97M(2)": -20.5, "CCSD(T)": -20.8}, "spread_across_methods_in_powers_of_ten": 2.1, "in_ωB97M-V": {"set_by": "the products' parting", "ΔH_kJ_per_mol": 339, "log10_of_the_prefactor_of_exp(−ΔH/RT)_per_s": 17.2}}, "300 °C": {"log10_of_the_rate_per_s": {"ωB97M-V": -13.7, "PBE0-D3(BJ)": -12.5, "r²SCAN-D4": -12.7, "ωB97M(2)": -13.9, "CCSD(T)": -14.2}, "spread_across_methods_in_powers_of_ten": 1.7, "in_ωB97M-V": {"set_by": "the products' parting", "ΔH_kJ_per_mol": 339, "log10_of_the_prefactor_of_exp(−ΔH/RT)_per_s": 17.2}}, "400 °C": {"log10_of_the_rate_per_s": {"ωB97M-V": -9.1, "PBE0-D3(BJ)": -8.1, "r²SCAN-D4": -8.3, "ωB97M(2)": -9.3, "CCSD(T)": -9.5}, "spread_across_methods_in_powers_of_ten": 1.5, "in_ωB97M-V": {"set_by": "the products' parting", "ΔH_kJ_per_mol": 340, "log10_of_the_prefactor_of_exp(−ΔH/RT)_per_s": 17.3}}}, "species": [{"species": "GaH2(CF3)", "name": "dihydrido(trifluoromethyl)gallium", "formula": "CH2F3Ga", "spin": "singlet", "starts_relaxed": {"by the learned potential": 24, "by DFT, until clearly higher": 4}, "in_PBE0-D3(BJ)": {"bonds_to_the_centre": [{"ligand": "H", "count": 2, "distances_Å": {"Ga–H": 1.544}, "bond_order": 0.94, "relaxed_force_constant_N_per_m": 238, "ligand's_intrinsic_charge_e": -0.14}, {"ligand": "CF3", "count": 1, "distances_Å": {"Ga–C": 2.025}, "bond_order": 0.79, "relaxed_force_constant_N_per_m": 201, "ligand's_intrinsic_charge_e": -0.31}], "angles_degrees": {"C–Ga–H": [117], "H–Ga–H": [126]}, "centre's_charge_e": {"intrinsic": 0.6, "Bader": 1.25}, "dipole_moment_D": 2.36, "highest_filled_level_eV": -8.68, "orbital_gap_eV": 6.39, "zero_point_energy_kJ_per_mol": 69.9, "entropy_at_298_K_J_per_mol_K": 334, "strongest_harmonic_infrared_bands_[cm⁻¹,km/mol]": [[738, 140], [1080, 230], [1112, 198], [1189, 185], [2036, 193]], "atoms_Å": "Ga 0.000 0.000 0.000; H 0.178 0.206 -1.520; H 0.131 1.083 1.092; F -1.059 -2.632 -0.281; C -0.403 -1.883 0.627; F -1.134 -1.934 1.758; F 0.757 -2.533 0.892"}}, {"species": "GaH(CF3)", "name": "hydrido(trifluoromethyl)gallium", "formula": "CHF3Ga", "spin": "doublet", "⟨S²⟩_in_ωB97M-V": 0.753, "starts_relaxed": {"by the learned potential": 24, "by DFT, until clearly higher": 5}, "in_PBE0-D3(BJ)": {"bonds_to_the_centre": [{"ligand": "H", "count": 1, "distances_Å": {"Ga–H": 1.581}, "bond_order": 0.93, "relaxed_force_constant_N_per_m": 194, "ligand's_intrinsic_charge_e": -0.13}, {"ligand": "CF3", "count": 1, "distances_Å": {"Ga–C": 2.063}, "bond_order": 0.79, "relaxed_force_constant_N_per_m": 165, "ligand's_intrinsic_charge_e": -0.28}], "angles_degrees": {"C–Ga–H": [116]}, "centre's_charge_e": {"intrinsic": 0.42, "Bader": 0.84}, "centre's_intrinsic_spin_population": 0.78, "dipole_moment_D": 2.22, "highest_filled_level_eV": -6.33, "orbital_gap_eV": 3.19, "zero_point_energy_kJ_per_mol": 48.6, "entropy_at_298_K_J_per_mol_K": 341, "strongest_harmonic_infrared_bands_[cm⁻¹,km/mol]": [[559, 46], [1091, 272], [1116, 190], [1145, 300], [1830, 194]], "atoms_Å": "Ga 0.000 0.000 0.000; H 0.974 0.929 -0.829; F 1.722 -2.183 0.574; C 0.910 -1.353 1.264; F 1.681 -0.718 2.172; F 0.064 -2.131 1.957"}}, {"species": "H", "name": "hydrogen atom", "formula": "H", "smiles": "[H]", "spin": "doublet", "⟨S²⟩_in_ωB97M-V": 0.75}], "run_times": ["search over shapes, conformers and spins, with the learned potential OrbMol-v2, 2 runs (6 to 7 atoms): 21 to 23 s each on 4 vCPUs (AMD EPYC).", "PBE0-D3(BJ) relaxations and vibrations, in the DFT code, 3 runs (1 to 7 atoms): 4 to 458 s each on 4 vCPUs (AMD EPYC, Intel Xeon).", "single points in four functionals, with PBE0's charges and bond orders, in the DFT code, 3 runs (1 to 7 atoms): 7 to 75 s each on 4 vCPUs (AMD EPYC, Intel Xeon).", "CCSD(T) in a triple-zeta basis, and MP2 in a quadruple-zeta one, in the DFT code, 2 runs (6 to 7 atoms): 35 to 115 s each on 8 vCPUs (AMD EPYC).", "CCSD(T) in a triple-zeta basis, and MP2 in a quadruple-zeta one, in the DFT code (1 atoms): 2 s on 4 vCPUs (AMD EPYC).", "PBE0-D3(BJ) single points of the two unrelaxed fragments, in the DFT code (6 atoms): 10 s on 4 vCPUs (AMD EPYC)."]}